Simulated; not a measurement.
{"series": "on bare α-Al₂O₃(0001): SiL₄ dissociates at its bond to L", "what_changes": "the ligand L", "about": "These values are gathered from the members' own records, and the series may have further members that aren't given here. A pair of members is compared in the methods that have both. The methods disagree on it if two put it in opposite orders, each by more than any stated margin, and it's otherwise too close to tell if one is within that margin. Signs are counted likewise. A percentage is null where the mean size is within the margin. Agreement between methods doesn't show that they're right.", "quantities": [{"quantity": "the barrier from the lowest earlier minimum on the surface to the saddle, in eV", "methods_and_checks": ["Plane-wave PAW DFT on slabs in VASP 6.6.1, with no zero-point terms. A learned potential proposed the structures, r²SCAN+rVV10 converged them, and any other method is a single point on those. This sort of step missed our check against measurements. Against 2 measured activation energies of water's and methanol's sticking on Si(001), with zero-point terms added, r²SCAN+rVV10 was off by 0.45 eV on average (123% of their mean size), and too low in each. On the same structures the error was 0.27 eV (74%) in HSE06-D3(BJ), 0.33 eV (92%) in rev-vdW-DF2, 0.15 eV (40%) in RPBE. An apparent activation energy of sticking is only a rough measure of the saddle's energy from the gas. No precursor was checked. These checks, and any counts of repeated searches, are from calculations in our DFT code, another code. On our DFT code's structures for 81 cases, VASP's barriers and energies differed from that code's by a mean 0.016 eV in r²SCAN+rVV10 (1.4% of their mean size), by 0.009 eV or less in HSE06-D3(BJ) and RPBE (under 1%), and by 0.031 eV in rev-vdW-DF2 (3%). In the 38 quickest of 64 cases that were repeated whole, r²SCAN+rVV10's values differed by a median 0.013 eV (1%). But three of those searches ended with another path or site, and had values up to fourfold, or 1.5 eV, apart. RPBE has no dispersion term, so can put a state that dispersion binds, as it does a large adsorbed molecule, far too high. The methods' agreement is therefore also counted without it."], "members": [{"member": "Cl", "r²SCAN+rVV10": 0.74, "HSE06-D3(BJ)": 0.77, "rev-vdW-DF2": 0.65, "RPBE": 1.01}, {"member": "H", "note": "Its own record lists a doubt.", "r²SCAN+rVV10": 0.29, "HSE06-D3(BJ)": 0.3, "rev-vdW-DF2": 0.28, "RPBE": 0.45}, {"member": "OEt", "note": "Its value was withheld."}], "agreement": {"margin": 0.03, "all methods but RPBE": {"on_each_member's_sign": {"agree": 2, "disagree": 0}, "on_each_pair's_order": {"agree": 1, "disagree": 0}}, "all methods": {"on_each_member's_sign": {"agree": 2, "disagree": 0}, "on_each_pair's_order": {"agree": 1, "disagree": 0}}, "HSE06-D3(BJ) against r²SCAN+rVV10": {"on_each_member's_sign": {"agree": 2, "disagree": 0}, "on_each_pair's_order": {"agree": 1, "disagree": 0}, "mean_difference": 0.02, "mean_absolute_difference_as_percent_of_the_mean_size": 3.9, "mean_absolute_difference_in_changes_between_members_as_percent_of_their_mean_size": 4.4}, "rev-vdW-DF2 against r²SCAN+rVV10": {"on_each_member's_sign": {"agree": 2, "disagree": 0}, "on_each_pair's_order": {"agree": 1, "disagree": 0}, "mean_difference": -0.05, "mean_absolute_difference_as_percent_of_the_mean_size": 9.7, "mean_absolute_difference_in_changes_between_members_as_percent_of_their_mean_size": 17.8}, "RPBE against r²SCAN+rVV10": {"on_each_member's_sign": {"agree": 2, "disagree": 0}, "on_each_pair's_order": {"agree": 1, "disagree": 0}, "mean_difference": 0.215, "mean_absolute_difference_as_percent_of_the_mean_size": 41.7, "mean_absolute_difference_in_changes_between_members_as_percent_of_their_mean_size": 24.4}}}, {"quantity": "the largest rise on the whole way from the reactants to the products, any desorption included, in eV", "methods_and_checks": ["Plane-wave PAW DFT on slabs in VASP 6.6.1, with no zero-point terms. A learned potential proposed the structures, r²SCAN+rVV10 converged them, and any other method is a single point on those. This sort of step missed our check against measurements. Against 2 measured activation energies of water's and methanol's sticking on Si(001), with zero-point terms added, r²SCAN+rVV10 was off by 0.45 eV on average (123% of their mean size), and too low in each. On the same structures the error was 0.27 eV (74%) in HSE06-D3(BJ), 0.33 eV (92%) in rev-vdW-DF2, 0.15 eV (40%) in RPBE. An apparent activation energy of sticking is only a rough measure of the saddle's energy from the gas. No precursor was checked. These checks, and any counts of repeated searches, are from calculations in our DFT code, another code. On our DFT code's structures for 81 cases, VASP's barriers and energies differed from that code's by a mean 0.016 eV in r²SCAN+rVV10 (1.4% of their mean size), by 0.009 eV or less in HSE06-D3(BJ) and RPBE (under 1%), and by 0.031 eV in rev-vdW-DF2 (3%). In the 38 quickest of 64 cases that were repeated whole, r²SCAN+rVV10's values differed by a median 0.013 eV (1%). But three of those searches ended with another path or site, and had values up to fourfold, or 1.5 eV, apart. RPBE has no dispersion term, so can put a state that dispersion binds, as it does a large adsorbed molecule, far too high. The methods' agreement is therefore also counted without it."], "members": [{"member": "Cl", "r²SCAN+rVV10": 0.74, "HSE06-D3(BJ)": 0.77, "rev-vdW-DF2": 0.65, "RPBE": 1.16}, {"member": "H", "note": "Its own record lists a doubt.", "r²SCAN+rVV10": 0.29, "HSE06-D3(BJ)": 0.3, "rev-vdW-DF2": 0.28, "RPBE": 0.45}, {"member": "OEt", "note": "Its value was withheld."}], "agreement": {"margin": 0.03, "all methods but RPBE": {"on_each_member's_sign": {"agree": 2, "disagree": 0}, "on_each_pair's_order": {"agree": 1, "disagree": 0}}, "all methods": {"on_each_member's_sign": {"agree": 2, "disagree": 0}, "on_each_pair's_order": {"agree": 1, "disagree": 0}}, "HSE06-D3(BJ) against r²SCAN+rVV10": {"on_each_member's_sign": {"agree": 2, "disagree": 0}, "on_each_pair's_order": {"agree": 1, "disagree": 0}, "mean_difference": 0.02, "mean_absolute_difference_as_percent_of_the_mean_size": 3.9, "mean_absolute_difference_in_changes_between_members_as_percent_of_their_mean_size": 4.4}, "rev-vdW-DF2 against r²SCAN+rVV10": {"on_each_member's_sign": {"agree": 2, "disagree": 0}, "on_each_pair's_order": {"agree": 1, "disagree": 0}, "mean_difference": -0.05, "mean_absolute_difference_as_percent_of_the_mean_size": 9.7, "mean_absolute_difference_in_changes_between_members_as_percent_of_their_mean_size": 17.8}, "RPBE against r²SCAN+rVV10": {"on_each_member's_sign": {"agree": 2, "disagree": 0}, "on_each_pair's_order": {"agree": 1, "disagree": 0}, "mean_difference": 0.29, "mean_absolute_difference_as_percent_of_the_mean_size": 56.3, "mean_absolute_difference_in_changes_between_members_as_percent_of_their_mean_size": 57.8}}}, {"quantity": "the saddle's energy from the gas, in eV", "methods_and_checks": ["Plane-wave PAW DFT on slabs in VASP 6.6.1, with no zero-point terms. A learned potential proposed the structures, r²SCAN+rVV10 converged them, and any other method is a single point on those. This sort of step missed our check against measurements. Against 2 measured activation energies of water's and methanol's sticking on Si(001), with zero-point terms added, r²SCAN+rVV10 was off by 0.45 eV on average (123% of their mean size), and too low in each. On the same structures the error was 0.27 eV (74%) in HSE06-D3(BJ), 0.33 eV (92%) in rev-vdW-DF2, 0.15 eV (40%) in RPBE. An apparent activation energy of sticking is only a rough measure of the saddle's energy from the gas. No precursor was checked. These checks, and any counts of repeated searches, are from calculations in our DFT code, another code. On our DFT code's structures for 81 cases, VASP's barriers and energies differed from that code's by a mean 0.016 eV in r²SCAN+rVV10 (1.4% of their mean size), by 0.009 eV or less in HSE06-D3(BJ) and RPBE (under 1%), and by 0.031 eV in rev-vdW-DF2 (3%). In the 38 quickest of 64 cases that were repeated whole, r²SCAN+rVV10's values differed by a median 0.013 eV (1%). But three of those searches ended with another path or site, and had values up to fourfold, or 1.5 eV, apart. RPBE has no dispersion term, so can put a state that dispersion binds, as it does a large adsorbed molecule, far too high. The methods' agreement is therefore also counted without it."], "members": [{"member": "Cl", "r²SCAN+rVV10": 0.03, "HSE06-D3(BJ)": -0.12, "rev-vdW-DF2": 0.02, "RPBE": 1.16}, {"member": "H", "note": "Its own record lists a doubt.", "r²SCAN+rVV10": -0.26, "HSE06-D3(BJ)": -0.33, "rev-vdW-DF2": -0.22, "RPBE": 0.42}, {"member": "OEt", "note": "Its value was withheld."}], "agreement": {"margin": 0.03, "all methods but RPBE": {"on_each_member's_sign": {"agree": 1, "disagree": 0, "too_close_to_tell": 1}, "on_each_pair's_order": {"agree": 1, "disagree": 0}}, "all methods": {"on_each_member's_sign": {"agree": 0, "disagree": 2}, "on_each_pair's_order": {"agree": 1, "disagree": 0}}, "HSE06-D3(BJ) against r²SCAN+rVV10": {"on_each_member's_sign": {"agree": 1, "disagree": 0, "too_close_to_tell": 1}, "on_each_pair's_order": {"agree": 1, "disagree": 0}, "mean_difference": -0.11, "mean_absolute_difference_as_percent_of_the_mean_size": 75.9, "mean_absolute_difference_in_changes_between_members_as_percent_of_their_mean_size": 27.6}, "rev-vdW-DF2 against r²SCAN+rVV10": {"on_each_member's_sign": {"agree": 1, "disagree": 0, "too_close_to_tell": 1}, "on_each_pair's_order": {"agree": 1, "disagree": 0}, "mean_difference": 0.015, "mean_absolute_difference_as_percent_of_the_mean_size": 17.2, "mean_absolute_difference_in_changes_between_members_as_percent_of_their_mean_size": 17.2}, "RPBE against r²SCAN+rVV10": {"on_each_member's_sign": {"agree": 0, "disagree": 1, "too_close_to_tell": 1}, "on_each_pair's_order": {"agree": 1, "disagree": 0}, "mean_difference": 0.905, "mean_absolute_difference_as_percent_of_the_mean_size": 624.1, "mean_absolute_difference_in_changes_between_members_as_percent_of_their_mean_size": 155.2}}}, {"quantity": "the adsorption energy, in eV", "methods_and_checks": ["Plane-wave PAW DFT on slabs in VASP 6.6.1, with no zero-point terms. A learned potential proposed the structures, r²SCAN+rVV10 converged them, and any other method is a single point on those. This sort of step missed our check against measurements. Against 2 measured activation energies of water's and methanol's sticking on Si(001), with zero-point terms added, r²SCAN+rVV10 was off by 0.45 eV on average (123% of their mean size), and too low in each. On the same structures the error was 0.27 eV (74%) in HSE06-D3(BJ), 0.33 eV (92%) in rev-vdW-DF2, 0.15 eV (40%) in RPBE. An apparent activation energy of sticking is only a rough measure of the saddle's energy from the gas. No precursor was checked. These checks, and any counts of repeated searches, are from calculations in our DFT code, another code. On our DFT code's structures for 81 cases, VASP's barriers and energies differed from that code's by a mean 0.016 eV in r²SCAN+rVV10 (1.4% of their mean size), by 0.009 eV or less in HSE06-D3(BJ) and RPBE (under 1%), and by 0.031 eV in rev-vdW-DF2 (3%). In the 38 quickest of 64 cases that were repeated whole, r²SCAN+rVV10's values differed by a median 0.013 eV (1%). But three of those searches ended with another path or site, and had values up to fourfold, or 1.5 eV, apart. RPBE has no dispersion term, so can put a state that dispersion binds, as it does a large adsorbed molecule, far too high. The methods' agreement is therefore also counted without it."], "members": [{"member": "Cl", "r²SCAN+rVV10": -0.71, "HSE06-D3(BJ)": -0.89, "rev-vdW-DF2": -0.63, "RPBE": 0.15}, {"member": "H", "note": "Its own record lists a doubt.", "r²SCAN+rVV10": -0.56, "HSE06-D3(BJ)": -0.64, "rev-vdW-DF2": -0.51, "RPBE": -0.03}, {"member": "OEt", "note": "Its own record lists a doubt. In its adsorbed state a bond of the surface's own has already changed.", "r²SCAN+rVV10": -3.46, "HSE06-D3(BJ)": -3.55, "rev-vdW-DF2": -3.1, "RPBE": -0.65}], "agreement": {"margin": 0.03, "all methods but RPBE": {"on_each_member's_sign": {"agree": 3, "disagree": 0}, "on_each_pair's_order": {"agree": 3, "disagree": 0}}, "all methods": {"on_each_member's_sign": {"agree": 1, "disagree": 1, "too_close_to_tell": 1}, "on_each_pair's_order": {"agree": 2, "disagree": 1}}, "HSE06-D3(BJ) against r²SCAN+rVV10": {"on_each_member's_sign": {"agree": 3, "disagree": 0}, "on_each_pair's_order": {"agree": 3, "disagree": 0}, "mean_difference": -0.117, "mean_absolute_difference_as_percent_of_the_mean_size": 7.4, "mean_absolute_difference_in_changes_between_members_as_percent_of_their_mean_size": 3.4}, "rev-vdW-DF2 against r²SCAN+rVV10": {"on_each_member's_sign": {"agree": 3, "disagree": 0}, "on_each_pair's_order": {"agree": 3, "disagree": 0}, "mean_difference": 0.163, "mean_absolute_difference_as_percent_of_the_mean_size": 10.4, "mean_absolute_difference_in_changes_between_members_as_percent_of_their_mean_size": 10.7}, "RPBE against r²SCAN+rVV10": {"on_each_member's_sign": {"agree": 1, "disagree": 1, "too_close_to_tell": 1}, "on_each_pair's_order": {"agree": 2, "disagree": 1}, "mean_difference": 1.4, "mean_absolute_difference_as_percent_of_the_mean_size": 88.8, "mean_absolute_difference_in_changes_between_members_as_percent_of_their_mean_size": 78.6}}}, {"quantity": "the reaction energy, in eV", "methods_and_checks": ["Plane-wave PAW DFT on slabs in VASP 6.6.1, with no zero-point terms. A learned potential proposed the structures, r²SCAN+rVV10 converged them, and any other method is a single point on those. This sort of step missed our check against measurements. Against 2 measured activation energies of water's and methanol's sticking on Si(001), with zero-point terms added, r²SCAN+rVV10 was off by 0.45 eV on average (123% of their mean size), and too low in each. On the same structures the error was 0.27 eV (74%) in HSE06-D3(BJ), 0.33 eV (92%) in rev-vdW-DF2, 0.15 eV (40%) in RPBE. An apparent activation energy of sticking is only a rough measure of the saddle's energy from the gas. No precursor was checked. These checks, and any counts of repeated searches, are from calculations in our DFT code, another code. On our DFT code's structures for 81 cases, VASP's barriers and energies differed from that code's by a mean 0.016 eV in r²SCAN+rVV10 (1.4% of their mean size), by 0.009 eV or less in HSE06-D3(BJ) and RPBE (under 1%), and by 0.031 eV in rev-vdW-DF2 (3%). In the 38 quickest of 64 cases that were repeated whole, r²SCAN+rVV10's values differed by a median 0.013 eV (1%). But three of those searches ended with another path or site, and had values up to fourfold, or 1.5 eV, apart. RPBE has no dispersion term, so can put a state that dispersion binds, as it does a large adsorbed molecule, far too high. The methods' agreement is therefore also counted without it."], "members": [{"member": "Cl", "note": "In RPBE another of its products lies lower.", "r²SCAN+rVV10": -2.22, "HSE06-D3(BJ)": -2.45, "rev-vdW-DF2": -2.01, "RPBE": -0.8}, {"member": "H", "note": "Its own record lists a doubt.", "r²SCAN+rVV10": -1.11, "HSE06-D3(BJ)": -1.17, "rev-vdW-DF2": -1.02, "RPBE": -0.36}, {"member": "OEt", "note": "Its own record lists a doubt.", "r²SCAN+rVV10": -4.73, "HSE06-D3(BJ)": -4.82, "rev-vdW-DF2": -4.47, "RPBE": -1.81}], "agreement": {"margin": 0.03, "all methods but RPBE": {"on_each_member's_sign": {"agree": 3, "disagree": 0}, "on_each_pair's_order": {"agree": 3, "disagree": 0}}, "all methods": {"on_each_member's_sign": {"agree": 3, "disagree": 0}, "on_each_pair's_order": {"agree": 3, "disagree": 0}}, "HSE06-D3(BJ) against r²SCAN+rVV10": {"on_each_member's_sign": {"agree": 3, "disagree": 0}, "on_each_pair's_order": {"agree": 3, "disagree": 0}, "mean_difference": -0.127, "mean_absolute_difference_as_percent_of_the_mean_size": 4.7, "mean_absolute_difference_in_changes_between_members_as_percent_of_their_mean_size": 4.7}, "rev-vdW-DF2 against r²SCAN+rVV10": {"on_each_member's_sign": {"agree": 3, "disagree": 0}, "on_each_pair's_order": {"agree": 3, "disagree": 0}, "mean_difference": 0.187, "mean_absolute_difference_as_percent_of_the_mean_size": 6.9, "mean_absolute_difference_in_changes_between_members_as_percent_of_their_mean_size": 4.7}, "RPBE against r²SCAN+rVV10": {"on_each_member's_sign": {"agree": 3, "disagree": 0}, "on_each_pair's_order": {"agree": 3, "disagree": 0}, "mean_difference": 1.7, "mean_absolute_difference_as_percent_of_the_mean_size": 63.2, "mean_absolute_difference_in_changes_between_members_as_percent_of_their_mean_size": 59.9}}}]}